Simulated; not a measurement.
{"property": "how strain changes a hop's barrier", "host": "zinc-blende CdTe", "formula": "CdTe", "defect": "an interstitial K", "symbol": "K_i", "method": "Plane-wave PAW DFT, in a supercell of 256 sites with one k-point away from Γ, Gaussian smearing of 0.01 eV and no symmetry, at 0 K and without vibrations, dispersion or spin–orbit coupling. The starts are the lowest form and the highest saddle of the lowest path for long-range travel that a search with elastic bands had found in r²SCAN, without strain and with an older build. r²SCAN relaxed the atoms to 0.005 eV/Å without strain, and to 0.01 at each strain of the series. The saddle, to twice those forces, came from a minimum-mode search that tested its curvature and order once but not its ends, and was mostly followed by relaxations across that mode and our own Newton steps along it. HSE06, PBEsol and DD-r²SCAN each moved the atoms again, without strain. Each method has its own lattice and elastic constants, and its cutoff's middle is 450 eV in r²SCAN, 390 eV in HSE06, 390 eV in PBEsol and 450 eV in DD-r²SCAN. DD-r²SCAN is a dielectric-dependent global hybrid on r²SCAN, whose 13.3% of exact exchange is the inverse of r²SCAN's optical permittivity. Each relaxed cell was searched for lower electronic states. A strained one starts from the unstrained structure and magnetic order, so another form may come lower under strain. Dipoles come from the stress less the perfect supercell's, averaged over the defect's own symmetry. Charged formation energies have Kumagai and Oba's correction, with r²SCAN's static permittivity and its slope in the strain. Their dipoles take the band edge's own slope, in place of the program's estimated offset. A barrier is a plain difference of energies.", "known_error": "This kind missed its check against measurements. The main methods missed five measured migration volumes, all small, by 93% of their mean size on average. Only one was in a host with a gap, germanium, where r²SCAN has the right sign but over twice the size. No saddle's anisotropy was checked. A migration volume can depend on the supercell's size, mostly in oxides and Ge. In r²SCAN a larger supercell changed 13 of 77 migration volumes by over 10% and 0.5 Å³, with a median of 19% among those. Ten of them were among the 32 in oxides, and two among the five in Ge.", "definitions": "Strain and stress are positive in tension. The conventional cell's a lies along x and its b in the plane of x and y, and tensors are listed as xx, yy, zz, yz, xz and xy. The elastic dipole is minus the formation energy's slope in the strain, with the atoms' chemical potentials fixed. The relaxation volume is that energy's slope in the pressure, where 1 Å³ is 6.24 meV/GPa. It's the crystal's change of volume at a fixed number of sites. An atom's listed neighbours are only its nearest, and may leave out bonds that are over about a tenth longer. A charged defect's values depend on where its electrons go, and have the Fermi level tied to the valence band's top unless they name the conduction band. Where a strain splits either edge, dipoles and slopes take its mean. The barrier is the saddle's energy over the lowest form's, which needn't lie beside it, and leaves out the defect's formation. The migration dipole is the saddle's less the mean over the lowest form's orientations, and a positive migration volume means that pressure raises the barrier. Under biaxial strain the crystal is a film on the named plane with a free face, and under uniaxial stress a bar along the named direction with free sides, both by linear elasticity. Slopes are for the printed orientation under each equivalent plane or direction. The series takes at each sign the one that lowers the energy most, as if the defect could turn, and does so for the form and the saddle separately, so it gives the easiest copy of this hop, which needn't be enough for long-range travel. The barrier's slopes hold only while a strain splits the lowest form's orientations by less than kT.", "notes": ["This charge needn't be the stable one at a given Fermi level.", "PBEsol has no value for the saddle, since an atom moved 0.62 Å from r²SCAN's structure."], "host_crystal": {"space_group": "F-43m", "a_b_c_Å": {"r²SCAN": [6.557, 6.557, 6.557], "HSE06": [6.564, 6.564, 6.564], "PBEsol": [6.489, 6.489, 6.489], "DD-r²SCAN": [6.542, 6.542, 6.542]}, "volume_per_atom_Å3": {"r²SCAN": 35.25, "HSE06": 35.35, "PBEsol": 34.16, "DD-r²SCAN": 34.99}, "bulk_modulus_GPa": {"r²SCAN": 40, "HSE06": 40, "PBEsol": 41, "DD-r²SCAN": 42}, "elastic_constants_in_r²SCAN_GPa": {"C11": 52, "C12": 35, "C44": 20}, "band_gap_eV": {"r²SCAN": 1.17, "HSE06": 1.5, "PBEsol": 0.65, "DD-r²SCAN": 1.83}, "gap_under_pressure_meV_per_GPa": {"r²SCAN": 79.7, "HSE06": 86.0, "PBEsol": 70.5, "DD-r²SCAN": 83.7}}, "lowest_form": {"charge": 1, "net_spin_μB": 0, "structure_in_r²SCAN": {"point_group_within_0.04_Å": "-43m", "in_words": "One K lies between the sites, with 4 Cd at 3.14 Å and 6 Te at 3.30 Å. The host's other largest moves are Cd by 0.30 Å, Cd by 0.30 Å, Cd by 0.30 Å and Cd by 0.30 Å.", "nearest_atoms_Å": ["K 0.00 0.00 0.00", "Cd 1.81 -1.82 1.81", "Cd -1.81 1.81 1.81", "Cd -1.81 -1.81 -1.81", "Cd 1.82 1.81 -1.81", "Te -3.30 0.00 0.00", "Te 0.00 -3.30 0.00", "Te 3.30 0.00 0.00", "Te 0.00 3.30 0.00", "Te 0.00 0.00 3.30", "Te 0.00 0.00 -3.30"]}, "Bader_charges_and_volumes_in_r²SCAN": "K +0.71 e and 17.4 Å³; the perfect host's Cd +0.62 e and 24.9 Å³; the perfect host's Te -0.62 e and 45.6 Å³", "elastic_dipole_eV": {"r²SCAN": [7.6, 7.6, 7.6, 0.0, 0.0, 0.0], "HSE06": [7.5, 7.5, 7.5, 0.0, 0.0, 0.0], "PBEsol": [7.5, 7.5, 7.5, 0.0, 0.0, 0.0], "DD-r²SCAN": [7.8, 7.8, 7.8, 0.0, 0.0, 0.0]}, "relaxation_volume_Å3": {"r²SCAN": 30.3, "HSE06": 30.4, "PBEsol": 29.2, "DD-r²SCAN": 29.8}, "relaxation_volume_with_the_Fermi_level_at_the_conduction_band_Å3": {"r²SCAN": 43.1, "HSE06": 44.2, "PBEsol": 40.5, "DD-r²SCAN": 43.2}}, "saddle": {"charge": 1, "net_spin_μB": 0, "structure_in_r²SCAN": {"point_group_within_0.04_Å": "1", "in_words": "One K lies between the sites, with 3 Te at 3.04 to 3.27 Å and 3 Cd at 3.23 to 3.42 Å. One Cd lies between the sites, with 3 Te at 2.76 to 2.84 Å and 1 K at 3.23 Å. A site of Cd, which in the perfect crystal has 4 neighbours at a mean 2.84 Å, is empty, with 1 Te at 2.76 Å, 1 Te at 2.93 Å, 1 Te at 3.33 Å and 1 Te at 3.60 Å from its middle. The host's other largest moves are Te by 0.79 Å, Te by 0.58 Å, Cd by 0.53 Å and Cd by 0.42 Å.", "nearest_atoms_Å": ["Cd -0.42 0.83 -1.17", "K 0.03 -0.68 1.65", "Te 2.04 1.59 -2.16", "Te -1.26 -1.71 -2.06", "Te -1.67 1.90 1.14", "Te 2.56 -2.34 1.37", "Te -1.27 -1.88 4.40", "Cd 0.62 -3.72 2.93", "Cd -3.09 -0.12 2.92", "Cd -3.23 3.47 -0.68", "Cd 3.94 -3.72 -0.61"]}, "Bader_charges_and_volumes_in_r²SCAN": "K +0.76 e and 20.8 Å³; Cd +0.57 e and 26.0 Å³", "elastic_dipole_eV": {"r²SCAN": [10.4, 10.6, 8.2, -2.7, 0.4, -4.9], "HSE06": [10.6, 10.9, 8.8, -2.9, 1.0, -4.4], "DD-r²SCAN": [10.8, 11.0, 8.6, -2.8, 0.5, -5.0]}, "relaxation_volume_Å3": {"r²SCAN": 38.7, "HSE06": 41.1, "DD-r²SCAN": 38.8}, "relaxation_volume_with_the_Fermi_level_at_the_conduction_band_Å3": {"r²SCAN": 51.5, "HSE06": 54.9, "DD-r²SCAN": 52.2}}, "hop": {"largest_moves_between_its_ends": "K by (1.6, 1.6, 1.6) Å", "barrier_eV": {"r²SCAN": 0.92, "HSE06": 0.9, "DD-r²SCAN": 0.95}, "migration_dipole_eV": {"r²SCAN": [2.8, 3.0, 0.6, -2.7, 0.4, -4.9], "HSE06": [3.1, 3.4, 1.3, -2.9, 1.0, -4.4], "DD-r²SCAN": [3.0, 3.2, 0.8, -2.8, 0.5, -5.0]}, "migration_volume_Å3": {"r²SCAN": 8.4, "HSE06": 10.7, "DD-r²SCAN": 9.0}, "slopes_of_the_barrier": {"meV_per_%_of_biaxial_strain": {"(0 0 1)": {"r²SCAN": -49, "HSE06": -49, "DD-r²SCAN": -52}, "(0 1 0)": {"r²SCAN": 6, "HSE06": 0, "DD-r²SCAN": 5}, "(1 0 0)": {"r²SCAN": 2, "HSE06": -7, "DD-r²SCAN": 0}}, "meV_per_%_of_strain_under_uniaxial_stress": {"[1 1 0]": {"r²SCAN": 24, "HSE06": 20, "DD-r²SCAN": 24}, "[1 -1 0]": {"r²SCAN": -73, "HSE06": -69, "DD-r²SCAN": -76}, "[1 0 -1]": {"r²SCAN": 7, "HSE06": 10, "DD-r²SCAN": 7}, "[0 1 1]": {"r²SCAN": 28, "HSE06": 26, "DD-r²SCAN": 29}, "[0 1 -1]": {"r²SCAN": -26, "HSE06": -33, "DD-r²SCAN": -28}, "[1 0 1]": {"r²SCAN": -1, "HSE06": -10, "DD-r²SCAN": -2}}}, "classical_rates_with_an_assumed_prefactor_of_1e13_per_s": {"at_400_°C": {"log10_of_hops_per_s": {"r²SCAN": 6.1, "HSE06": 6.3, "DD-r²SCAN": 5.9}, "factor_at_1_GPa_of_pressure": {"r²SCAN": 0.4, "HSE06": 0.32, "DD-r²SCAN": 0.38}, "range_of_the_methods_in_decades": 0.4}}}, "agreement_of_the_methods": "Each of the defect's volumes and slopes has 3 to 4 methods. Of the 12 that aren't close to zero, they agree on every sign, and their range is a median 9% of the largest size.", "series_in_r²SCAN": {"hydrostatic_pressure": {"volume_change_%": [-1.5, 0.0, 1.5], "pressure_GPa": [0.63, 0.0, -0.58], "lowest_form": {"mean_distance_from_K_to_its_4_nearest_Cd_Å": [3.129, 3.143, 3.157]}, "saddle": {"mean_distance_from_K_to_its_3_nearest_Te_Å": [3.137, 3.143, 3.149]}, "barrier_eV": [0.952, 0.924, 0.889]}, "biaxial_strain_on_(0 0 1)_unless_another_is_named": {"strain_%": [-2.0, -1.0, 0.0, 1.0, 2.0], "stress_GPa": [-0.84, -0.41, 0.0, 0.38, 0.74], "volume_change_per_unit_strain": 0.65, "lowest_form": {"mean_distance_from_K_to_its_4_nearest_Cd_Å": [3.131, 3.137, 3.143, 3.149, 3.156]}, "saddle": {"plane": ["(0 1 0)", "(0 1 0)", null, "(0 0 1)", "(0 0 1)"], "mean_distance_from_K_to_its_3_nearest_Te_Å": [3.149, 3.143, 3.143, 3.151, 3.163]}, "barrier_eV": [0.888, 0.912, 0.924, 0.871, 0.812]}, "uniaxial_stress_along_[1 1 0]_unless_another_is_named": {"strain_%": [-1.0, 0.0, 1.0], "stress_GPa": [-0.4, 0.0, 0.39], "volume_change_per_unit_strain": 0.33, "lowest_form": {"mean_distance_from_K_to_its_4_nearest_Cd_Å": [3.14, 3.143, 3.146]}, "saddle": {"direction": ["[0 1 1]", null, "[1 -1 0]"], "mean_distance_from_K_to_its_3_nearest_Te_Å": [3.141, 3.143, 3.147]}, "barrier_eV": [0.894, 0.924, 0.85]}}, "run_times": ["r²SCAN relaxation and search for lower states of the perfect supercell, in the DFT code (256 atoms): 874 s on 32 vCPUs (Intel Xeon).", "r²SCAN relaxation and search for lower states, in the DFT code (257 atoms): 1,049 s on 32 vCPUs (AMD EPYC 9755).", "r²SCAN relaxations and searches for lower states under strain of the perfect supercell, in the DFT code, 6 runs (256 atoms): 649 to 2,309 s each on 32 vCPUs (AMD EPYC, AMD EPYC 9755).", "r²SCAN relaxations and searches for lower states under strain, in the DFT code (257 atoms): 5,535 s on 32 vCPUs (Intel Xeon 6975P-C).", "r²SCAN saddle search and search for lower states, in the DFT code (257 atoms): 5,874 s on 32 vCPUs (AMD EPYC 9755).", "r²SCAN saddle searches and searches for lower states under strain, in the DFT code (257 atoms): 7,505 s on 32 vCPUs (Intel Xeon 6975P-C).", "HSE06 relaxation and search for lower states of the perfect supercell, in the DFT code (256 atoms): 171 s on one H100.", "HSE06 relaxation and search for lower states, in the DFT code (257 atoms): 167 s on one H100.", "HSE06 saddle search and search for lower states, in the DFT code (257 atoms): 471 s on one H100.", "PBEsol relaxation and search for lower states of the perfect supercell, in the DFT code (256 atoms): 576 s on 32 vCPUs (AMD EPYC 9755).", "PBEsol relaxation and search for lower states, in the DFT code (257 atoms): 469 s on 32 vCPUs (Intel Xeon 6975P-C).", "PBEsol saddle search and search for lower states, in the DFT code (257 atoms): 3,110 s on 32 vCPUs (Intel Xeon 6975P-C).", "DD-r²SCAN relaxation and search for lower states of the perfect supercell, in the DFT code (256 atoms): 246 s on one H100.", "DD-r²SCAN relaxation and search for lower states, in the DFT code (257 atoms): 244 s on one H100.", "DD-r²SCAN saddle search and search for lower states, in the DFT code (257 atoms): 256 s on one H100."]}